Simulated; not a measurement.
{"formula": "Ca4PuS5", "space_group": "I4/mmm", "property": "band gap", "method": {"name": "HSE06, without phonons or spin–orbit coupling", "program": "dft", "known_error": "In our tests HSE06 left no gap in two magnets that are measured to have one of about 1 eV or more."}, "notes": ["The calculation keeps the crystal's symmetry, so it could miss a gap that needs orbitals or charges to order, or atoms to pair.", "The remaining notes are on the crystal's structure and ground state.", "A partly filled 5f shell has several states in r²SCAN, and a calculation can end in one that is up to 0.1 eV per atom above the lowest, with another gap and another ranking of the magnetic orders. In our tests, r²SCAN's volumes for metals with moments on plutonium ran from 6% too small to 10% too large.", "The ground state's moments on plutonium are the spins alone, without the orbital moments that spin–orbit coupling brings. The real moments on plutonium, and their order, may be quite different, and in many such metals they vanish.", "DFT can miss strong correlation in the 5f bands of plutonium, so the real states at the Fermi level may be quite different.", "r²SCAN can give a metal moments that are too large, or that the real one lacks, and can choose the wrong order."], "caution": "The crystal's structure or ground state is in some doubt; see the notes after the results.", "structure": {"cell": {"a": 4.021, "c": 28.596}, "sites": [["Ca", "4e", 0, 0, 0.2004], ["Ca", "4e", 0, 0, 0.3992], ["Pu", "2a", 0, 0, 0], ["S", "2b", 0, 0, 0.5], ["S", "4e", 0, 0, 0.1008], ["S", "4e", 0, 0, 0.2999]], "relaxed_in": "r²SCAN", "starting_structure": "a calculated one from the Alexandria database"}, "values": {"band_gap_eV": 0.0}, "ground_state": {"method": "r²SCAN", "program": "dft", "energy_above_hull_meV_per_atom": 22, "band_gap_eV": 0.0, "band_gap_with_spin_orbit_eV": 0.0, "magnetic_order": "antiferromagnetic", "kind_of_order_is_decided_in_this_method": false}, "notes_on_the_results": {"notes": ["The remaining notes are on the crystal's structure and ground state.", "The magnetic order is undecided, since the lowest states are too close to rank with confidence.", "Spin–orbit coupling takes the ground state's density of states at the Fermi level from 0.17 to 0.56 per eV per atom. So large a change may come from a sharp peak, and is then unreliable."]}, "run_times": {"this_property": ["HSE06 single point with band energies (20 atoms, 49 k-points, bands at 9 k-points, spin-polarised): 19 min on 16 vCPUs (Intel Xeon).", "HSE06 single point with band energies (20 atoms, 49 k-points, bands at 9 k-points, spin-polarised): 29 min on 32 vCPUs (Intel Xeon).", "PBEsol+U single point, 3 runs (20 atoms, 16 k-points, spin-polarised): 28 to 45 s each on 4 vCPUs (Intel Xeon), summing to 1.7 min.", "PBEsol+U search for the lowest filling of the orbitals (20 atoms, 16 k-points, spin-polarised, light settings): 13 min on 4 vCPUs (Intel Xeon).", "Together these used 22 vCPU-hours."]}}